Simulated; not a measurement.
{"formula": "PbBiO(AsO4)", "space_group": "C2/m", "property": "dielectric response", "method": {"name": "r²SCAN perturbation theory, at 0 K", "program": "dft", "known_error": "In our tests of r²SCAN on salts of Pb or Bi, without spin–orbit coupling, no electronic permittivity under 10 was compared with a measurement."}, "notes": ["The indices and the reflectance, at normal incidence, hold well below the gap and above the vibrations, and the polarisability is by Clausius and Mossotti's relation. A single permittivity is a mean over directions, and the single index and the reflectance follow from the mean electronic permittivity. The principal indices are listed lowest first, and the birefringence is their spread.", "Tensors have x along a and y in the plane of a and b, and a Born tensor is that of the atom at its site's listed position, with a row for each direction of the field. An element's sites are numbered in the structure's order.", "The listed frequencies are harmonic, at Γ and transverse, with each degenerate set given once, and a negative one is imaginary. Stability away from Γ wasn't calculated.", "The remaining notes are on the crystal's structure and ground state.", "A real form can lie above another if it is made at high pressure or temperature. DFT can also misrank two forms, as r²SCAN puts rutile above anatase, and hcp Co above bcc.", "With spin–orbit coupling a gap in r²SCAN is usually too narrow, so it needn't be nearer the real one than the gap without."], "caution": "Some of these results are doubtful; see the notes after them.", "structure": {"cell": {"a": 13.301, "b": 5.531, "c": 7.086, "beta": 112.44}, "sites": [["Pb", "4i", 0.1618, 0, 0.1241], ["Bi", "4i", 0.486, 0, 0.746], ["As", "4i", 0.1623, 0, 0.6509], ["O", "4g", 0, 0.2651, 0], ["O", "4i", 0.0863, 0, 0.3991], ["O", "4i", 0.2972, 0, 0.697], ["O", "8j", 0.1401, 0.247, 0.7729]], "relaxed_in": "r²SCAN", "starting_structure": "a calculated one from the Materials Project"}, "values": {"static_permittivity": null, "electronic_permittivity": 4.68, "ionic_permittivity": null, "refractive_index": 2.16, "principal_refractive_indices": [2.113, 2.149, 2.228], "birefringence": 0.114, "reflectance_below_the_gap": 0.135, "electronic_polarisability_Å3_per_formula_unit": 15.8, "static_permittivity_tensor": null, "electronic_permittivity_tensor": [[4.88, 0, -0.19], [0, 4.62, 0], [-0.19, 0, 4.55]], "born_charges_e": [{"site": "Pb", "mean": 3.4, "tensor": [[3.69, 0, 0.07], [0, 3.43, 0], [-0.09, 0, 3.08]]}, {"site": "Bi", "mean": 4.42, "tensor": [[5.07, 0, -0.38], [0, 4.54, 0], [-0.49, 0, 3.64]]}, {"site": "As", "mean": 4.01, "tensor": [[3.87, 0, -0.56], [0, 3.67, 0], [0.36, 0, 4.5]]}, {"site": "O1", "mean": -2.55, "tensor": [[-2.03, 0, 0.22], [0, -2.81, 0], [0.08, 0, -2.81]]}, {"site": "O2", "mean": -2.19, "tensor": [[-1.59, 0, 0.25], [0, -1.8, 0], [0.22, 0, -3.17]]}, {"site": "O3", "mean": -2.4, "tensor": [[-3.91, 0, -0.44], [0, -1.86, 0], [-0.56, 0, -1.43]]}, {"site": "O4", "mean": -2.35, "tensor": [[-2.55, 0.86, 0.43], [0.63, -2.59, -0.22], [0.24, -0.26, -1.9]]}], "infrared_active_frequencies_cm-1": [-35, 67, 74, 79, 105, 118, 123, 148, 163, 295, 314, 331, 340, 367, 367, 404, 490, 746, 748, 817, 832], "permittivity_that_each_adds": null, "other_optical_frequencies_cm-1": [29, 41, 43, 79, 80, 87, 104, 117, 140, 140, 143, 178, 258, 317, 319, 361, 365, 430, 446, 550, 746, 747, 805, 824], "highest_polar_longitudinal_frequency_cm-1": 878}, "ground_state": {"method": "r²SCAN", "program": "dft", "energy_above_hull_meV_per_atom": 14, "magnetic_order": "none"}, "notes_on_the_results": {"notes": ["The static permittivity is too unsure to count as a result. A vibration at Γ is imaginary, at 35i cm⁻¹, so in r²SCAN the crystal would distort, unless zero-point motion or heat holds it. The ions' response holds only at a minimum. Moving the atoms along the vibration at 35i cm⁻¹ would lower the space group to C2. From the electrons and the real vibrations alone, the static permittivity would be 21.1 along b, and from 15.7 to 34.3 in the plane of a and c, with a mean of 23.7. That leaves out a polar vibration that came out imaginary or at zero, so a real crystal's value may be far higher for a field along that vibration's dipole.", "The lowest optical vibration's kinetic energy is 62% O, 21% As and 13% Bi, and the highest one's 85% O and 15% As.", "By site, the lowest vibration's kinetic energy is 35% O2, 21% As, 13% O3, 13% O4 and 13% Bi.", "The structure's symmetry forbids piezoelectricity.", "The remaining notes are on the crystal's structure and ground state.", "The crystal lies 14 meV per atom above another structure of this formula, one from OQMD in space group P-1.", "Without spin–orbit coupling, a wide gap in r²SCAN of an oxide of Bi is typically within about 10% of the measured edge of absorption."]}, "run_times": {"this_property": ["r²SCAN DFPT Γ-point phonons, permittivity and Born charges with their ground state (16 atoms, 48 k-points, further k-points of its own for the field's response): 49 s on 16 vCPUs (AMD EPYC).", "r²SCAN DFPT Γ-point phonons with their ground state (16 atoms, 200 k-points): 85 s on 16 vCPUs (AMD EPYC).", "Together these used 36 vCPU-minutes."]}}